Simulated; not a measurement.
{"formula": "YGa", "space_group": "Cmcm", "property": "relaxed structure and ground state", "method": {"name": "vdW-DF2", "program": "VASP 6.6.1", "in_general": "The crystal is relaxed with density functional theory in VASP, a plane-wave PAW code, using vdW-DF2, a nonlocal van der Waals functional, with spin. DFT starts from a learned potential's guess (PET-MAD or PET-OMat) where that lies near the starting structure, and from the starting structure too where the guess goes far. A few collinear magnetic orders are tried wherever a moment survives, and the relaxation keeps the starting symmetry unless such an order lowers it. All this is at 0 K, for perfectly ordered crystals, without zero-point energy, spin–orbit coupling or a Hubbard U. VASP gives the energies, forces and stresses, and our own optimiser moves the atoms and the cell, with the stress corrected for the finite cutoff."}, "structure": {"cell": {"a": 4.446, "b": 11.075, "c": 4.145}, "sites": [["Y", "4c", 0, 0.1375, 0.25], ["Ga", "4c", 0, 0.4185, 0.25]], "relaxed_in": "vdW-DF2", "starting_structure": "a measured one from the Crystallography Open Database", "before_relaxation": {"space_group": "Cmcm", "cell": {"a": 4.302, "b": 10.86, "c": 4.073}, "sites": [["Y", "4c", 0, 0.138, 0.25], ["Ga", "4c", 0, 0.417, 0.25]]}}, "values": {"volume_Å3_per_atom": 25.51, "density_g_per_cm3": 5.16, "formation_energy_eV_per_atom": -0.565, "band_gap_eV": 0.0, "magnetic_order": "none"}, "measured": ["Measured at an unlisted temperature: a = 4.302 Å, b = 10.860 Å and c = 4.073 Å (Schob and Parthé, Acta Crystallographica 19, 214, 1965; COD 2310244). The relaxed volume is 7.3% larger. In the measured cell, the relaxed fractional coordinates put every atom within 0.02 Å of its measured place."], "notes_on_the_results": {"notes": ["Relaxed YGa: space group Cmcm, 4 atoms in the primitive cell, 25.51 Å³ per atom, 5.16 g/cm³", "Neighbours: Y has 7 Ga (4 at 3.10, 1 at 3.11 and 2 at 3.29 Å) and 2 Y at 3.68 Å. Ga has 2 Ga at 2.75 Å (98° apart) and 7 Y (4 at 3.10, 1 at 3.11 and 2 at 3.29 Å).", "Formation energy: −0.565 eV per atom, from hcp Y (space group P6_3/mmc) and α-Ga (space group Cmce).", "Magnetism: no moments. No lower state came from starting with parallel or opposed spins. The first, coarse run had moments, which died in the relaxation.", "Band gap (vdW-DF2): none, so it is a metal. The density of states at the Fermi level, averaged over about 0.1 eV, is 0.92 per eV per atom."]}, "run_times": {"this_calculation": ["VASP, vdW-DF2 single point, 10 runs (light settings): from 28 s (4 atoms, 216 k-points) to 5.8 min (8 atoms, 128 k-points, spin-polarised) on 16 vCPUs, summing to 19 min.", "The learned potential PET-OMat, finite-difference Hessian to precondition DFT's relaxation, 3 runs (4 atoms): 7 to 10 s each on 4 vCPUs (Intel Xeon), summing to 24 s.", "VASP, vdW-DF2 relaxation, 3 runs (4 atoms): from 6.4 min (200 k-points, spin-polarised, 5 steps) to 23 min (1,080 k-points, 5 steps) on 16 vCPUs (AMD EPYC), summing to 47 min.", "VASP, vdW-DF2 single point with band energies (4 atoms, 448 k-points, bands at 196 k-points): 73 s on 16 vCPUs (AMD EPYC).", "Together these used 18 vCPU-hours."]}}